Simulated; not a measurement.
{"formula": "MgAg5Au5", "space_group": "P-1", "property": "Bader charges", "method": {"name": "r²SCAN, with Bader's analysis of the density", "program": "our DFT code", "known_error": "In our tests on over 100 crystals, our DFT code's and VASP's mean charges of an element differed by 0.01 e in the median, and by about 0.3 e at most, in perchlorates, where our DFT code's match a calculation with all the electrons."}, "notes": ["Sites are numbered by element in the order of the structure's list, and are given only where an element's atoms differ by 0.05 e or more.", "A Bader charge is not an oxidation state: in a salt it's usually smaller, and in an alloy it also counts how the atoms share the space.", "Our own script averages the atoms' charges, and gives any maximum of the density on a bond between two like atoms of a non-metal or metalloid to those atoms.", "Electrons between the atoms, as in an electride, count as an atom's unless the density has a maximum there.", "The values leave out spin–orbit coupling."], "structure": {"cell": {"a": 5.589, "b": 5.657, "c": 6.749, "alpha": 76.35, "beta": 78.16, "gamma": 78.65}, "sites": [["Mg", "1a", 0, 0, 0], ["Ag", "1c", 0, 0.5, 0], ["Ag", "2i", 0.1448, 0.154, 0.3445], ["Ag", "2i", 0.3615, 0.7737, 0.6914], ["Au", "1d", 0.5, 0, 0], ["Au", "2i", 0.2332, 0.6525, 0.3004], ["Au", "2i", 0.2834, 0.2981, 0.673]], "relaxed_in": "r²SCAN", "starting_structure": "a calculated one from the Alexandria database"}, "values": {"mean_charges_e": {"Mg": 1.62, "Ag": 0.05, "Au": -0.37}, "charges_of_unlike_sites_e": {"Ag1": -0.07, "Ag2": 0.08, "Ag3": 0.08, "Au1": -0.46, "Au2": -0.35, "Au3": -0.35}, "mean_basin_volumes_Å3": {"Mg": 5.6, "Ag": 18.0, "Au": 20.9}}, "ground_state": {"method": "r²SCAN", "program": "our DFT code", "energy_above_hull_meV_per_atom": 99, "magnetic_order": "none"}, "run_times": {"this_property": ["Our DFT code, r²SCAN single point with Bader charges (11 atoms, 486 k-points): 27 s on 16 vCPUs (Intel Xeon)."]}}